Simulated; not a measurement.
{"formula": "Mo3Pt2N", "space_group": "P4_132", "property": "electric field gradients and quadrupole couplings", "method": {"name": "r²SCAN", "program": "dft", "known_error": "In our tests on 74 crystals, 83 quadrupole couplings of various elements lay typically 10% from the measured ones, and within 25% four times in five, though small ones can be far off."}, "notes": ["The gradients are for atoms at rest. Vzz is the tensor's principal value of largest size. A coupling is the size of eQVzz/h, for the isotope's tabulated quadrupole moment Q (Stone, IAEA, INDC(NDS)-0833, 2021).", "Spin–orbit coupling is left out, which can move the gradients at and beside Pt. In our tests it moved some heavy elements' by next to nothing, and Bi's in Bi₂Se₃ by over half."], "caution": "Some of these results are doubtful; see the notes after them.", "structure": {"cell": {"a": 6.852}, "sites": [["Mo", "12d", 0.125, 0.2002, 0.4502], ["Pt", "8c", 0.0567, 0.0567, 0.0567], ["N", "4a", 0.375, 0.375, 0.375]], "relaxed_in": "r²SCAN", "starting_structure": "a calculated one from the Materials Project"}, "values": {"sites": {"Mo": {"Vzz_1e21_V_per_m2": -4.6, "asymmetry": 0.65, "isotope": "95Mo", "quadrupole_coupling_size_MHz": 2.45, "highest_NQR_line_MHz": 0.686}, "Pt": {"Vzz_1e21_V_per_m2": null}, "N": {"Vzz_1e21_V_per_m2": 0.65, "asymmetry": 0.0, "Vzz_axis": "along ⟨111⟩", "isotope": "14N", "quadrupole_coupling_size_MHz": 0.32, "highest_NQR_line_MHz": 0.24}}}, "ground_state": {"method": "r²SCAN", "program": "dft", "energy_above_hull_meV_per_atom": 3, "magnetic_order": "none"}, "notes_on_the_results": {"notes": ["In 10²¹ V/m², Vzz comes out as +3.63 (asymmetry 0.00) at Pt. That isn't given as a value, since it's what is left of large parts that cancel, on which our codes have disagreed.", "Among the atoms of N, Vzz lies along 4 different directions.", "By Löwdin's projections, N's p orbital along the axis of Vzz holds 1.36 electrons, and the two across it 1.38 each on average. These counts move charge from anions to cations, so they compare only between sites with like neighbours, and to about 0.03 electron. In our tests an imbalance of under 0.2 electron followed the gradient poorly.", "At Mo, a coarser mesh of k-points may change the gradient by up to a quarter, or by 0.04 × 10²¹ V/m² where it is small.", "The remaining notes are on the crystal's structure and ground state.", "Spin–orbit coupling takes the ground state's density of states at the Fermi level from 0.22 to 0.26 per eV per atom."]}, "run_times": {"this_property": ["r²SCAN single point with electric field gradients (24 atoms, 686 k-points): 25 s on 16 vCPUs (AMD EPYC).", "r²SCAN single point with electric field gradients (24 atoms, 250 k-points): 65 s on 4 vCPUs (AMD EPYC).", "r²SCAN single point (24 atoms, 250 k-points): 94 s on 4 vCPUs (AMD EPYC).", "Together these used 17 vCPU-minutes."]}}